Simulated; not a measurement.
{"formula": "KCuRuF6", "space_group": "C2", "property": "effective masses", "method": {"name": "r²SCAN without spin–orbit coupling or phonons, as the bare bands' conductivity masses, averaged over each edge's carriers at 300 K", "program": "The DFT code and BoltzTraP2 26.3.1"}, "notes": ["A carrier's mass is the harmonic mean over directions.", "The distance to the next band is the least at one k-point, among the states within 0.1 eV of the edge.", "A density-of-states mass is that of one band with both spins which would hold as many carriers.", "The moments are held in their order, which a real crystal may have lost at 300 K. Another order, even of nearly the same energy, can halve or double a heavy mass.", "Values are capped at 50 mₑ. A heavier mass is only rough, and the interpolation's noise can make it far too light.", "Coordinates of k are in the reciprocal axes of the conventional cell.", "The remaining notes are on the crystal's structure and ground state.", "r²SCAN can choose the wrong magnetic order, or give one to a crystal that really has none."], "caution": "Some of these results are doubtful; see the notes after them.", "values": {"electron_mass_mₑ": "over 50", "electron_masses_by_direction_mₑ": {"at 20° from the normal to the ab plane": "over 50", "along b": "over 50", "at 20° from a": "over 50"}, "electron_density_of_states_mass_mₑ": 19, "effective_density_of_conduction_states_at_300_K_per_cm3": 2.1e+21, "conduction_bottom_at": "zone-boundary point k = (0, 1, 0.5)", "distance_to_the_next_conduction_band_of_its_spin_eV": 0.47, "distance_to_the_conduction_bottom_of_the_other_spin_eV": 1.96, "hole_mass_mₑ": "over 50", "hole_masses_by_direction_mₑ": {"at 2° from a": 47, "along b": "over 50", "at 2° from the normal to the ab plane": "over 50"}, "hole_density_of_states_mass_mₑ": 26, "effective_density_of_valence_states_at_300_K_per_cm3": 3.3e+21, "valence_top_at": "near k = (0.2, 0, −0.42)", "distance_to_the_next_valence_band_of_its_spin_eV": 0.06, "distance_to_the_valence_top_of_the_other_spin_eV": 0.53}, "structure": {"cell": {"a": 5.593, "b": 8.99, "c": 5.693, "beta": 92.37}, "sites": [["K", "2a", 0, 0, 0], ["Cu", "2b", 0, 0.6849, 0.5], ["Ru", "2b", 0, 0.3458, 0.5], ["F", "4c", 0.1344, 0.5169, 0.6899], ["F", "4c", 0.1537, 0.2016, 0.7088], ["F", "4c", 0.1891, 0.8354, 0.6684]], "relaxed_in": "r²SCAN", "starting_structure": "a calculated one from the Alexandria database"}, "ground_state": {"method": "r²SCAN", "program": "dft", "energy_above_hull_meV_per_atom": 52, "magnetic_order": "ferromagnetic", "kind_of_order_is_decided_in_this_method": false}, "notes_on_the_results": {"notes": ["Electrons, whose edge lies at the zone-boundary point k = (0, 1, 0.5): 110 mₑ at 20° from the normal to the ab plane, 250 along b and 300 at 20° from a, with a harmonic mean of 180. Their density-of-states mass, that of one band with both spins which would hold as many carriers as all their valleys do, is 18.9 mₑ. At the edge's own wavevector, the next band of its spin lies 0.53 eV higher. Among the states within 0.1 eV of the edge, that vertical distance falls to about 0.47 eV. The other spin's edge lies about 1.96 eV higher.", "Holes, whose edge lies at a point near k = (0.2, 0, −0.42): 47.0 mₑ at 2° from a, 190 along b and 700 at 2° from the normal to the ab plane, with a harmonic mean of 110. Their density-of-states mass, that of one band with both spins which would hold as many carriers as all their valleys do, is 26.0 mₑ. At the edge's own wavevector, the next band of its spin lies 0.11 eV lower. Among the states within 0.1 eV of the edge, that vertical distance falls to about 0.06 eV. The other spin's edge lies about 0.53 eV lower.", "HSE06 puts the valence top near k = (0.5, 0, −0.33), so the holes' masses may differ from these.", "The gap of these bands, 0.47 eV, is well under HSE06's, 2.25, but HSE06 can overstate the gaps of such compounds, so either may be the nearer.", "The remaining notes are on the crystal's structure and ground state.", "The crystal's relaxation began in space group P312 with 9 atoms in the primitive cell, and didn't keep that symmetry.", "The magnetic order is undecided, since the lowest states are too close to rank with confidence.", "Without a U, the gap in r²SCAN of a compound with moments on an open d shell can be several times too narrow.", "The ground state leaves out spin–orbit coupling, which is strong on Ru, and can change or remove the moments, and with them the order and any gap."], "on_the_method": {"known_error": "We have no test on magnets or on bands as narrow as its electrons' and holes', whose masses depend strongly on the functional, and whose real carriers often hop as small polarons."}}, "run_times": {"this_property": ["r²SCAN single point with band energies, 4 runs (9 atoms, 288 k-points, spin-polarised): from 21 s (bands at 114 k-points) to 38 s (bands at 320 k-points) on 16 vCPUs, summing to 1.8 min.", "BoltzTraP2, band interpolation and Boltzmann transport (9 atoms, 3 bands, 114 irreducible k-points): 4 s on 4 vCPUs (Intel Xeon).", "Together these used 29 vCPU-minutes."]}}